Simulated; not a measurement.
{"formula": "LaBi", "space_group": "Fm-3m", "property": "phonon-limited electrical resistivity", "method": {"name": "An attempt at harmonic phonons and their coupling to the electrons by linear response in PBEsol, with spin–orbit coupling, and then at the Boltzmann equation, whose result our own script scales to the converged plasma energy", "program": "dft"}, "notes": ["The second relaxation and the linear response have no dispersion forces.", "The second relaxation has no spin–orbit coupling.", "It's in PBEsol since the DFT code's linear response in r²SCAN doesn't take spin–orbit coupling."], "caution": "Some of these results are doubtful; see the notes after them.", "structure": {"cell": {"a": 6.626}, "sites": [["La", "4a", 0, 0, 0], ["Bi", "4b", 0.5, 0.5, 0.5]], "relaxed_in": "r²SCAN+rVV10", "starting_structure": "a calculated one from the Materials Project"}, "values": {"resistivity_300K_microohm_cm": null}, "measured": ["The measured resistivity is 49.5 μΩ cm, at 300 K, by electrical transport measurement, on a single crystal (Kumar et al., arXiv:1601.07494, 2016).", "A measured resistivity includes scattering by defects, and in a magnet by spins."], "ground_state": {"method": "r²SCAN+rVV10", "program": "dft", "energy_above_hull_meV_per_atom": 0, "magnetic_order": "none"}, "notes_on_the_results": {"notes": ["No value is given. The run for the linear response has 3.8 times as many states at the Fermi level as the ground state's, so its coupling could be that of another state. Relaxed again, its volume is 3.1% smaller.", "The run's numbers follow all the same. They may be far off.", "The DFT code relaxed the crystal again in PBEsol, where its volume is 3.1% smaller. Linear response gave its harmonic phonons and their coupling to the electrons, with spin–orbit coupling, on a mesh that stands for a supercell 14 Å wide. The electrons' smearing of 0.4 eV, with which the phonons were calculated, can hide a weak charge-density wave. For the sums over the Fermi surface, the phonons and their coupling were interpolated onto a much denser mesh.", "By the Boltzmann equation, phonons give a perfect crystal 57.1 μΩ cm at 300 K.", "Carriers, in PBEsol: a plasma energy of 1.65 eV, 0.30 states per eV per atom at the Fermi level, and a root mean square speed of 0.35 × 10⁶ m/s. The density of states is averaged over much less than 0.1 eV, and a mean over that range differs from it.", "Scattering: λ = 0.15, and λ_tr = 0.16 with each collision counted by how much it turns the current. Half of λ_tr comes from phonons under 13.9 meV. The lifetime, by Drude's formula, is 31.4 fs.", "In μΩ cm, the resistivity is 1207 λ_tr over the square of the plasma energy in eV, times 0.98 for how fully 300 K excites the phonons, and times 0.83 for the rest: the current favours the states that scatter least, and the bands change within kT of the Fermi level. With only the temperature and the phonons' excitation changed, as in Ziman's formula, it rises by 0.345% per K at 300 K, and falls to 12 μΩ cm at 77 K, where that formula errs high. Half of the resistivity at 77 K comes from phonons under 13.6 meV.", "The mean free path, weighted by the current, is 17.5 nm. A square wire 8 nm wide along an edge of the cubic cell would have 141 μΩ cm, if its walls scatter every electron diffusely. Wires in other directions may differ: in our two tests on cubic metals, they gave up to 7% more in NiAl, and about twice as much in ReO₃.", "By Drude's formula, the resistivity is scaled from the plasma energy on the Fermi surface's mesh to the converged one. The mean free path isn't scaled, and its change with the mesh isn't given. With an eighth of the points on the mesh for the Fermi surface, the resistivity comes out 2% lower, and the wire's differs by 4%. The density of states on the mesh for the Fermi surface is 3% above the converged one, so λ is probably about as much too high. The figure that is given for the states at the Fermi level is the converged one, and not the mesh's. There were 2 runs, in which the phonons' mesh, the k-points and the Fermi surface's mesh stood for supercells of the following widths. At 14, 42 and 121 Å, the Fermi surface wasn't well resolved, and λ was 0.14. The run at 14, 42 and 158 Å gave this result. The phonons' own mesh wasn't refined. The phonons were calculated directly at none of the wavevectors that would double the primitive cell, so an instability there could be missed.", "The remaining notes are on the crystal's structure and ground state.", "Spin–orbit coupling takes the ground state's density of states at the Fermi level from 0.08 to 0.16 per eV per atom."], "on_the_method": {"known_error": "In our tests on 16 heavy metals it gave 0.6 to 1.3 times the measured resistivities, and typically 0.85 times. Those runs had passed the checks that this one failed."}}, "run_times": {"this_property": ["PBEsol single point (2 atoms, 5×5×5 k-mesh): 5 s on 4 vCPUs (AMD EPYC).", "PBEsol relaxation, 2 runs (2 atoms): 5 s (14×14×14 k-mesh, 2 steps) and 7 s (11×11×11 k-mesh, 5 steps) on 4 vCPUs (AMD EPYC).", "PBEsol+SOC DFPT electron–phonon coupling with its ground state, Boltzmann resistivity and Eliashberg equations (2 atoms, 9×9×9 k-mesh, 3×3×3 q-mesh, 26×26×26 fine k- and q-mesh): 16 min on 16 vCPUs (AMD EPYC).", "PBEsol+SOC DFPT electron–phonon coupling with its ground state, Boltzmann resistivity and Eliashberg equations (2 atoms, 9×9×9 k-mesh, 3×3×3 q-mesh, 34×34×34 fine k- and q-mesh): 7.6 min on 60 vCPUs (AMD EPYC).", "Together these used 12 vCPU-hours."]}}